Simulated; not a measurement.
{"what": "One H atom of 5 eV hits Si(100)-(2×1), with one Br on each dimer atom, along the normal, as an ion from a plasma would", "aimed_at": "point 1 of an evenly scattered sequence", "series": "Other records change one of the energy, the projectile, the angle, the aim and the surface.", "method": "Born–Oppenheimer dynamics on r²SCAN forces from plane-wave PAW DFT in VASP, at a cutoff of 400 eV, with the PAW files Si_GW, H_GW and Br_GW, the Γ point, Gaussian smearing of 0.08 eV and no dipole correction. Our script moved the atoms by velocity Verlet, with a varying time step. The slab was relaxed in r²SCAN, to forces of 0.04 eV/Å, and starts at rest, with no thermal or zero-point motion. The H arrives as a neutral atom with 5 eV far from the surface, and stands for an ion that has been neutralised on its way in. It starts spin-polarised, and the total spin is free to change. The atoms at the slab's back are on weak springs, with friction and a mass of at least 16 daltons, so that they take up the shock as a deep solid would. Atoms over 6.1 Å to the side of the first contact have a weaker friction, which takes up what would have spread sideways, unless the projectile has touched them or they're off their sites. Spin-polarised states are tried as atoms come loose. They're also tried every 70 steps while a bond is broken. If a trial's state is lower, and the atom or group that gains the moment is loose, that gets the difference back as motion, having been pulled back by too high a state. Otherwise the difference is lost. Whatever comes clear of the slab is taken out of the cell, and its energy is corrected for the rest of its way by calculating it and the slab apart. The run ends 60 fs after the last atom had 1 eV or was on its way out, or at a limit of time or steps. It goes on for up to 510 fs after the hardest collision while a halogen, or a projectile heavier than He, is driven in and most of the energy is potential, since it may then rebound. If a bond has changed, an atom other than H is over 2 Å from its place, or the slab has gained or lost an atom, it's then relaxed with its back held, which is a sudden quench. Any fall to another spin state that VASP made by itself, between trials, counts in the total's error.", "surface": "The slab was cut from the bulk crystal, with 7 atomic layers and an H-capped back. The lowest 2 layers and their H are held. For this impact it was repeated sideways, to 2 times the area and thickened by 2.7 Å of its crystal. The cell is Si₁₄₄Br₁₆H₃₂, over 236 Å², and 13.7 Å thick. Here only 64 atoms count as its back, and the rest are free.", "known_errors": "This is one trajectory, and no yield or mean. The first collision changes smoothly with the aim and the energy, but what leaves and what damage stays can change wholly with a shift of a few tenths of an Å, as a real surface's vibrations would bring. The surface is undamaged, where one under a plasma is soon disordered. The electrons stay in their ground state, so an ion's neutralisation energy and any heating of the electrons are left out. Along the part of its path that lies no more than 1 Å outside the slab, Lindhard and Scharff's formula puts the projectile's loss to them at 1.8 eV (37% of its energy), which is only a rough guide for so slow an atom. The usual cells' sizes and frictions were tested with the learned potential NEP89 and a ZBL repulsion, on 780 impacts of Ar at 25 to 75 eV on 13 surfaces, against cells of about 800 to 1,500 atoms, which for the amorphous ones were wider but no deeper. The projectile's fate was the same in 97%, and the energy that it kept differed by a mean 0.4% of the impact's. Where either cell lost an atom off its top, both lost as many in about 70%. The counts of broken bonds differed by 28% of their mean. This sort of impact hasn't been checked against measurements.", "depths": "Depths count down from the host's top, which is the highest atom of its own elements in the slab at rest, outside any loose molecule, and are negative above that. Bonds are judged by distance.", "first_atoms_near_the_line_of_flight_in_r²SCAN": [{"atom": "Br", "depth_Å": -2.1, "off_the_line_by_Å": 0.93, "bonded_to": "1 Si", "its_shortest_bond_Å": 2.22, "Bader_charge_e": -0.65}, {"atom": "Si", "depth_Å": 0.0, "off_the_line_by_Å": 0.7, "bonded_to": "3 Si and 1 Br", "its_shortest_bond_Å": 2.22, "Bader_charge_e": 0.69}, {"atom": "Si", "depth_Å": 1.2, "off_the_line_by_Å": 1.33, "bonded_to": "4 Si", "its_shortest_bond_Å": 2.35}, {"atom": "Si", "depth_Å": 2.69, "off_the_line_by_Å": 1.8, "bonded_to": "4 Si", "its_shortest_bond_Å": 2.33}], "the_hardest_collision": {"about": "The step with the greatest force on the projectile, before anything had left. Its potential energy counts from the slab at rest and the projectile far away, and is a single point in each method on r²SCAN's structures. ", "fs": 54.8, "depth_Å": 3.43, "nearest_atom": "Si", "distance_Å": 1.08, "r²SCAN_force_eV_per_Å": 19.3, "the_projectile's_kinetic_energy_eV": 0.27, "potential_energy_eV": {"r²SCAN": 4.24, "r²SCAN+rVV10": 4.2, "PBEsol": 4.02, "RPBE": 4.45}, "the_methods'_spread": "0.43 eV, which is 9% of the impact's energy"}, "starting_structure": {"about": "36 atoms at and beneath the first contact, relaxed in r²SCAN. All places are in Cartesian Å, with x and y from the aim, and z from the host's top. The line of flight crosses x = y = 0 at z = 4.09.", "cell": [[10.872, 10.872, 0.0], [-10.872, 10.872, 0.0], [0.0, 0.0, 27.7]], "r²SCAN_gap_on_these_k-points_eV": 1.2, "atoms": ["Br 0.93 0.06 2.10", "Br -1.79 -2.66 2.10", "Br -1.81 2.79 2.10", "Br 3.63 -2.65 2.10", "Br -4.53 0.07 2.10", "Br 3.64 2.78 2.10", "Br 0.91 -5.36 2.10", "Br 0.91 5.51 2.10", "Si 0.41 0.57 0.00", "Si -1.30 2.28 -0.01", "Si -2.31 -2.15 0.00", "Si -4.01 -0.44 -0.01", "Si 3.13 3.29 0.00", "Si 1.42 5.00 -0.01", "Si 4.14 -3.16 -0.01", "Si 1.42 -5.87 -0.01", "Si -0.51 -1.23 -1.20", "Si 2.21 1.49 -1.20", "Si -3.23 -3.94 -1.20", "Si -3.09 1.36 -1.21", "Si -0.38 4.08 -1.21", "Si 2.34 -4.08 -1.21", "Si 5.06 -1.36 -1.21", "Si -5.81 -1.36 -1.21", "Si 0.91 -2.65 -2.45", "Si 3.63 0.07 -2.45", "Si -4.52 2.79 -2.45", "Si -1.80 -5.37 -2.45", "Si -1.80 0.06 -2.69", "Si 0.92 2.78 -2.69", "Si -4.52 -2.66 -2.69", "Si 2.28 -1.29 -3.84", "Si -0.44 -4.01 -3.84", "Si -0.44 1.42 -4.02", "Si -3.16 -1.30 -4.02", "Si 0.95 0.03 -5.29"]}, "run_times": ["r²SCAN relaxation in VASP (192 atoms): 1,240 s on 32 vCPUs (AMD EPYC).", "single points of a free atom or molecule in VASP, in several spin states (r²SCAN) (1 atoms): 30 s on 16 vCPUs (AMD EPYC).", "a leg of a r²SCAN trajectory in VASP, 10 runs (193 atoms): 997 to 13,172 s each on 32 vCPUs (AMD EPYC, Intel Xeon).", "single points in VASP (r²SCAN, r²SCAN+rVV10, PBEsol, RPBE), 2 runs (192 to 193 atoms): 563 to 1,199 s each on 32 vCPUs (AMD EPYC).", "single points of a free atom or molecule in VASP, in several spin states (r²SCAN, r²SCAN+rVV10, PBEsol, RPBE) (1 atoms): 65 s on 16 vCPUs (AMD EPYC).", "r²SCAN single point in VASP, with Bader's charges by critic2 (192 atoms): 284 s on 32 vCPUs (AMD EPYC)."]}